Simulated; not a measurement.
{"formula": "Sr2PdSnO6", "space_group": "P2_1/c", "property": "band gap", "method": {"name": "HSE06, without phonons or spin–orbit coupling, but for the values that name the coupling", "program": "dft", "known_error": "We have no test on such crystals, and in our tests on nine compounds of Pd, Pt or Ir without moments, none an oxide, fluoride or chloride, HSE06 missed the measured gap by 0.3 eV on average, either way."}, "notes": ["The change that spin–orbit coupling makes to the gap is from HSE06 made self-consistent with it.", "Coordinates of k are in the reciprocal axes of the conventional cell."], "values": {"band_gap_eV": 2.0, "gap_type": "direct", "valence_top_at": "zone-boundary point k = (0.5, 0.5, −0.5)", "conduction_bottom_at": "zone-boundary point k = (0.5, 0.5, −0.5)", "least_direct_gap_eV": 2.0, "band_gap_with_spin_orbit_eV": 1.97, "least_direct_gap_with_spin_orbit_eV": 1.97}, "structure": {"cell": {"a": 5.669, "b": 5.641, "c": 9.771, "beta": 125.28}, "sites": [["Sr", "4e", 0.2433, 0.0301, 0.7491], ["Pd", "2a", 0, 0, 0], ["Sn", "2d", 0.5, 0, 0.5], ["O", "4e", 0.1774, 0.2188, 0.4631], ["O", "4e", 0.2432, 0.715, 0.4626], ["O", "4e", 0.318, 0.0104, 0.2476]], "relaxed_in": "r²SCAN", "starting_structure": "a calculated one from the Alexandria database"}, "ground_state": {"method": "r²SCAN", "program": "dft", "energy_above_hull_meV_per_atom": 31, "band_gap_eV": 0.94, "band_gap_with_spin_orbit_eV": 0.91, "magnetic_order": "none"}, "notes_on_the_results": {"notes": ["The conduction bands are as low at Γ, to within 0.01 eV."]}, "run_times": {"this_property": ["HSE06 single point with band energies, 2 runs (20 atoms): 21 s (18 k-points, bands at 1 k-point) and 53 s (75 k-points, bands at 7 k-points) on 16 vCPUs (AMD EPYC).", "HSE06+SOC single point with band energies (20 atoms, 18 k-points, bands at 1 k-point): 97 s on 32 vCPUs (AMD EPYC).", "Together these used 71 vCPU-minutes."]}}